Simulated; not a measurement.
{"property": "capture of carriers at a defect's level", "host": "β-Si₃N₄", "formula": "Si3N4", "space_group": "P6_3/m", "defect": "Ti on a site of Si next to an interstitial H", "symbol": "Ti_Si–H_i", "level": "(+1/0)", "series": ["Capture at the levels of Ti_Si–H_i in β-Si₃N₄", "Capture at the (+1/0) level of Ti_Si in β-Si₃N₄, alone and with a neighbouring defect", "Capture at the (+1/0) level of H_i in β-Si₃N₄, alone and with a neighbouring defect"], "method": "Every value is calculated by DFT, and not measured, in our plane-wave PAW DFT code. Each is under its method's name: the screened hybrid HSE06; DD-r²SCAN, which is r²SCAN with a share of 1/ε∞ = 0.248 of unscreened exact exchange; the middle-range hybrid HISS; or plain r²SCAN, whose gap is too narrow. The cell has 168 sites, on r²SCAN's lattice, with one mean-value k-point and smooth cutoffs centred on 480 eV (HSE06 and HISS) and 510 eV (DD-r²SCAN and r²SCAN). Each charge's start came from a search of many sites, shapes and spins in r²SCAN and HSE06, on an earlier build. HSE06 relaxed those starts. To find two states that a downhill path joins, one charge's structure is then given the other charge and relaxed. Each method relaxed both states at those spins, and followed each along the line through the minima, with closed shells kept unpolarised. Lower electronic states were searched for at both minima's structures, and not at the other points. The points take a looser SCF tolerance than the default, which moved a test's energy by under 0.2 meV. Where the carrier leaves its orbital on the defect, the difference of the two curves is extended as a straight line. Levels have Kumagai and Oba's correction (Phys. Rev. B 89, 195205), and count from that method's own band edges. The ions beyond the cell are added, as a second vibration that a point charge displaces, to the relaxation energies, Huang–Rhys factors, light, barriers and cross-sections. Cross-sections follow Alkauskas, Yan and Van de Walle (Phys. Rev. B 90, 075202), on each method's anharmonic curves. All take HSE06's electron–phonon coupling with the bands within 26 meV of the edge, uncorrected for the cell's charge, and a point charge's Sommerfeld factor at HSE06's harmonic mean mass. That analysis is by our own code. There is no spin–orbit coupling, dispersion term, vibrational entropy or narrowing of the gap by vibrations.", "lab_check": {"result": "This kind missed most of the marks that were set before it was compared with measurements. Only its levels passed. The figures are HSE06's, mostly for Si, Ge and GaN, and no gate oxide or silicon nitride was checked.", "levels": "Passed in HSE06 and DD-r²SCAN, and missed in the other two. 55 of 57 were found, and missed by 0.13 eV on average (10% of the gap), and by up to 0.67. DD-r²SCAN's missed by 0.13, HISS's by 0.18 and r²SCAN's by 0.28. Differences within a host missed by 0.14 eV, which is 90% of their mean size, though those over 0.2 eV had the right sign in 93% of pairs. The only three in oxides (Ga₂O₃ and ZnO) were all about 0.4 eV too shallow (34 to 71% of their depth). HSE06's gaps of GaN and AlN are 8% too narrow, and the other hybrids' 5 to 16% too wide. Oxides' gaps may be further off.", "relaxation_energies": "Missed. 20 were too large by 0.17 eV on average (53% of the measured mean), as an offset and not a factor, and the other hybrids' were larger still. In GaN about 0.07 eV of that comes from how the measured ones are defined. Changes within a host were good to 28%, and those over 0.1 eV had the right sign in 96% of pairs. Ten phonon energies were 37% too low, largely as they leave out the ions beyond the cell.", "light": "Missed. All 16 energies were too low, by 0.45 eV on average (17%; DD-r²SCAN's missed by 12% and HISS's by 11%) and by up to 1.3 in ZnO, though changes over 0.2 eV within a host all had the right sign. Ten widths in GaN were within 11% on average, but their order was unreliable.", "cross_sections": "Missed badly. 30 of 44 got a value. The 16 that release under three times their relaxation energy were off by a median factor of 10, and by up to 10⁵. The other 14 were off by a median factor of about 6,000, and by up to 10¹⁰ or more, nearly all too low, as were all 7 at attractive centres.", "barriers": "Missed. The cross-sections' own had a value for only 11, which missed by 0.02 eV on average, or as much as their size. Of the 16 classical barriers on the curves, 8 were under 0.1 eV, and the rest were 0.12 to 2.3 eV. So a high barrier or a small cross-section here doesn't show that the real capture is slow."}, "known_error": "A random sample, of 69 levels of 25 defects, was repeated in HSE06 in a cell about twice as large, at one k-point. In gaps over 2 eV the levels moved by 0.3% of the gap on average, the relaxation energies by 1.5% of their mean and the barriers by 5% of theirs. In narrower gaps those were 1.3%, 7% and 27%, the last mostly in a few cases. Cross-sections typically moved under twofold, but at worst by over 10⁵ (in Ge). By the later, fuller set of those repeats, about one in nine distances between the minima, and one in seven Huang–Rhys factors, moved by 10% or more. Searching 26 crossings in all coordinates changed their barriers by about 20% of their mean, and lowered 5 by over 0.1 eV. In a small cell, VASP's HSE06 repeated 172 sums of the two relaxation energies to 0.3% of their mean in the wider gaps, and to 0.5% in the narrower. In one more it ended in another electronic state, and was 55% higher. A barrier that rests on an extended curve is rough. Searching 61 defects again, with three times the random moves, found a lower state at 7 of their 183 stable charges (4%).", "definitions": "Q is the mass-weighted distance along the straight line from the higher charge's minimum (x = 0) to the lower's (x = 1). A charge's relaxation energy is its energy at the other's structure above its own minimum. Its phonon energy is from the cell's curvature along Q about that minimum, and its Huang–Rhys factor counts the phonons in its relaxation. A barrier on the curves is the least classical energy at which the two states meet, with the carrier at its band's edge. Tunnelling or a crossing off the line can make a real activation energy far lower, and a repulsive centre's field adds to it. Marcus's is (released − λ)²/4λ, for the mean relaxation energy λ, where the two are within twofold. A capture is inverted if it releases more than the final charge's relaxation energy. Light's energies are vertical ones, between the level and that band's edge. They're given where they lie in the gap and both charges keep the carrier on the defect, and don't show that it glows. A width is at half height, for a Gaussian. It takes one vibration along the line for all those in the cell, and so is narrower than they would give wherever soft and stiff ones both take part. A cross-section is for direct capture by many phonons alone, into one final structure, and is the coefficient over √(3kT/m), with the density-of-states mass. It leaves out capture through excited or hydrogen-like states, other vibrations, Auger capture and light, so a real one can be far larger. The carrier is taken to be in its band, though many oxides trap holes by themselves. A host's atom between the sites, with an empty site beside it, has sometimes just swung aside by about 1 Å, with its bonds whole. A small v is a vacancy.", "notes_with_values_in_HSE06_unless_they_name_another_method": ["Some of these results are doubtful; see the notes after them."], "band_gap_eV": {"HSE06": 5.77, "DD-r²SCAN": 6.95, "HISS": 6.62, "r²SCAN": 4.99}, "level_above_valence_band_eV": {"HSE06": 2.78, "DD-r²SCAN": 3.16, "HISS": 2.9, "r²SCAN": 2.43}, "distance_between_the_minima_u½Å": {"HSE06": 1.11, "DD-r²SCAN": 1.09, "HISS": 1.06, "r²SCAN": 1.15}, "longest_move_of_an_atom_Å": {"HSE06": 0.11, "DD-r²SCAN": 0.11, "HISS": 0.11, "r²SCAN": 0.12}, "part_of_each_relaxation_energy_from_ions_beyond_the_cell_eV": 0.21, "states": [{"charge": 1, "net_spin_μB": 0, "structure_in_HSE06": "One Ti lies on a 4-fold site of Si, with 4 N at 1.84 to 2.00 Å and 1 H at 2.27 Å. One H lies between the sites, with 1 N at 1.06 Å. Those two atoms are 2.27 Å apart.", "relaxation_energy_eV": {"HSE06": 0.8, "DD-r²SCAN": 0.85, "HISS": 0.88, "r²SCAN": 0.75}, "phonon_energy_meV": {"HSE06": 66, "DD-r²SCAN": 69, "HISS": 73, "r²SCAN": 60}, "Huang_Rhys_factor": {"HSE06": 11.0, "DD-r²SCAN": 11.0, "HISS": 11.0, "r²SCAN": 11.0}}, {"charge": 0, "net_spin_μB": 1, "structure_in_HSE06": "One Ti lies on a 4-fold site of Si, with 4 N at 1.89 to 2.05 Å and 1 H at 2.26 Å. One H lies between the sites, with 1 N at 1.05 Å. Those two atoms are 2.26 Å apart.", "relaxation_energy_eV": {"HSE06": 0.8, "DD-r²SCAN": 0.85, "HISS": 0.89, "r²SCAN": 0.74}, "phonon_energy_meV": {"HSE06": 63, "DD-r²SCAN": 66, "HISS": 70, "r²SCAN": 58}, "Huang_Rhys_factor": {"HSE06": 11.0, "DD-r²SCAN": 11.0, "HISS": 11.0, "r²SCAN": 11.0}}], "electron_capture": {"reaction": "Ti_Si–H_i(+1) + e⁻ → Ti_Si–H_i(0)", "centre": "attractive", "energy_released_eV": {"HSE06": 2.99, "DD-r²SCAN": 3.79, "HISS": 3.72, "r²SCAN": 2.56}, "barrier_rests_on_an_extended_curve_in": "HSE06, DD-r²SCAN, HISS and r²SCAN", "barrier_on_the_curves_eV": {"DD-r²SCAN": "over 2.5", "HISS": "over 2.5"}, "Marcus's_barrier_eV": {"HSE06": 1.5, "DD-r²SCAN": "over 2.5", "HISS": 2.27, "r²SCAN": 1.12}, "emitted_light_eV": {"HSE06": 2.19, "DD-r²SCAN": 2.94, "HISS": 2.84, "r²SCAN": 1.83}, "its_width_at_0_K_eV": {"HSE06": 0.6, "DD-r²SCAN": 0.62, "HISS": 0.65, "r²SCAN": 0.56}, "absorbed_light_that_frees_the_carrier_eV": {"HSE06": 3.79, "DD-r²SCAN": 4.64, "HISS": 4.61, "r²SCAN": 3.31}, "doubts_on_the_cross_section": "In HSE06 the capture releases over three times its relaxation energy, where one vibration gives far too little, and other routes usually take over. With the coupling at Ti_Si–H_i(+1) instead, HSE06 gives 1.7e-22 cm². An attractive centre often captures much faster through its hydrogen-like states.", "direct_multiphonon_cross_section_at_300_K_cm²": {"HSE06": 4e-24, "DD-r²SCAN": "under 1e-24", "HISS": "under 1e-24", "r²SCAN": 2.1e-22}, "in_HSE06": {"coupling_eV_per_u½Å": 0.0054, "coupling_taken_at": "Ti_Si–H_i(0)", "Sommerfeld_factor_at_300_K": 14.0, "coefficient_at_300_K_cm³_per_s": 5.5e-17, "cross_section_cm²": {"150 K": 3.9e-24, "450 K": 9.5e-24}, "its_activation_energy_near_300_K_eV": 0.03}}, "hole_capture": {"reaction": "Ti_Si–H_i(0) + h⁺ → Ti_Si–H_i(+1)", "centre": "neutral", "energy_released_eV": {"HSE06": 2.78, "DD-r²SCAN": 3.16, "HISS": 2.9, "r²SCAN": 2.43}, "Marcus's_barrier_eV": {"HSE06": 1.22, "DD-r²SCAN": 1.58, "HISS": 1.15, "r²SCAN": 0.96}, "emitted_light_eV": {"HSE06": 1.97, "DD-r²SCAN": 2.31, "HISS": 2.02, "r²SCAN": 1.68}, "its_width_at_0_K_eV": {"HSE06": 0.59, "DD-r²SCAN": 0.62, "HISS": 0.64, "r²SCAN": 0.57}, "absorbed_light_that_frees_the_carrier_eV": {"HSE06": 3.57, "DD-r²SCAN": 4.01, "HISS": 3.79, "r²SCAN": 3.16}, "doubts_on_the_cross_section": "In HSE06 the capture releases over three times its relaxation energy, where one vibration gives far too little, and other routes usually take over. With the coupling at Ti_Si–H_i(0) instead, HSE06 gives 4.8e-24 cm².", "direct_multiphonon_cross_section_at_300_K_cm²": {"HSE06": 5.7e-23, "DD-r²SCAN": "under 1e-24", "HISS": 1e-22, "r²SCAN": 1.5e-21}, "in_HSE06": {"coupling_eV_per_u½Å": 0.016, "coupling_taken_at": "Ti_Si–H_i(+1)", "Sommerfeld_factor_at_300_K": 1.0, "coefficient_at_300_K_cm³_per_s": 6.6e-16, "cross_section_cm²": {"150 K": 3.8e-23, "450 K": 1.7e-22}, "its_activation_energy_near_300_K_eV": 0.05}}, "agreement_between_methods": {"the_level_lies": {"in the gap's lower half": "HSE06, DD-r²SCAN, HISS and r²SCAN"}, "the_lower_barrier_on_the_curves_is": {"the hole's": "HSE06, DD-r²SCAN, HISS and r²SCAN"}, "the_electron's_capture_is": {"inverted": "HSE06, DD-r²SCAN, HISS and r²SCAN"}, "the_hole's_capture_is": {"inverted": "HSE06, DD-r²SCAN, HISS and r²SCAN"}, "range_of_λ_among_the_hybrids_as_percent_of_its_mean": 10}, "atoms_in_HSE06": {"orbital_that_takes_the_carrier": "By Löwdin's projections at x = 0.5 and one k-point, which can make like atoms differ, it has 82% on Ti1 (mostly d) and 6% on N4 (mostly p), and 1% on the half of the atoms that is furthest from the defect.", "bonds_and_near_distances_that_change_most_Å_from_+1_to_0": ["N4–Ti1 1.848 → 1.969", "N5–Ti1 1.853 → 1.916", "N3–Ti1 1.837 → 1.891", "N1–Ti1 1.997 → 2.047", "Si4–N4 1.733 → 1.688", "Si3–N4 1.733 → 1.689"], "columns": "atom | place at x = 0, in Å from the defect's middle | move to x = 1, in Å | moments at x = 0 and 1, in μB | Bader charges likewise", "nearest_atoms": ["Ti1 | -0.73 0.60 -0.62 | 0.07 0.07 -0.01 | 0.00 0.82 | 2.15 1.88", "H1 | 0.73 -0.60 0.62 | 0.00 0.00 -0.02 | 0.00 0.00 | 0.45 0.44", "N1 | 0.81 -0.66 -0.44 | 0.05 -0.03 0.00 | 0.00 0.02 | -1.99 -2.03", "N2 | 0.70 -0.56 2.27 | 0.00 0.00 0.02 | 0.00 0.00 | -2.35 -2.36", "N3 | -0.72 1.53 -2.20 | 0.03 0.04 -0.10 | 0.00 0.01 | -2.10 -2.22", "N4 | -2.16 -0.57 -0.59 | -0.02 0.00 0.00 | 0.00 0.03 | -2.10 -2.25", "N5 | -0.71 1.50 1.00 | 0.03 0.03 0.08 | 0.00 0.01 | -2.10 -2.23", "Si1 | 0.52 -2.41 -0.59 | 0.00 0.01 0.00 | 0.00 0.01 | 3.19 3.19", "Si2 | 2.40 0.14 -0.59 | 0.00 -0.01 0.00 | 0.00 0.01 | 3.19 3.19", "Si3 | -2.93 -1.06 -2.07 | 0.02 0.01 0.03 | 0.00 0.01 | 3.19 3.19", "Si4 | -2.92 -1.06 0.89 | 0.01 0.01 -0.03 | 0.00 0.01 | 3.19 3.19"]}, "curves_in_HSE06": {"columns": "x | Q in u½Å | the cell's energy in eV above its own minimum, of Ti_Si–H_i(+1) | of Ti_Si–H_i(0). Brackets mark a point that the curve leaves out, as one charge's electrons are changing their state there or before it, and a dash one that wasn't obtained.", "points": ["-1.91 | -2.11 | 2.615 | –", "-0.95 | -1.05 | 0.612 | 2.311", "-0.48 | -0.53 | 0.148 | 1.306", "0.00 | 0.00 | 0.000 | 0.592", "0.25 | 0.28 | 0.039 | 0.331", "0.50 | 0.55 | 0.154 | 0.146", "0.75 | 0.83 | 0.341 | 0.036", "1.00 | 1.11 | 0.597 | 0.000", "1.49 | 1.65 | 1.289 | 0.136", "2.03 | 2.25 | 2.325 | 0.593", "2.60 | 2.87 | 3.681 | 1.392", "3.20 | 3.54 | 5.415 | 2.591"]}, "host_crystal": {"primitive_cell_Å": ["0.0000 0.0000 -2.9061", "3.8027 -6.5865 0.0000", "-7.6055 0.0000 0.0000"], "supercell_matrix": [[0, 2, 1], [0, 1, -1], [-4, -1, 0]], "nearest_image_Å": 13.2, "means_over_directions_in_r²SCAN": {"optical_permittivity": 4.02, "static_permittivity": 7.75, "mean_longitudinal_optical_phonon_meV": 130}, "masses_of_one_band_and_valley_in_HSE06": {"electron": {"density_of_states": 0.71, "harmonic_mean": 0.47}, "hole": {"density_of_states": 1.0, "harmonic_mean": 0.96}}}, "notes_on_the_results": {"notes_with_values_in_HSE06_unless_they_name_another_method": ["This Ti_Si–H_i(0) lies 0.03 eV above the lowest that was found at that charge. The level between the two charges' lowest states is at 2.75 eV from the valence band's edge.", "When the lowest Ti_Si–H_i(0) was given a hole, it relaxed to a state 0.29 eV above the lowest Ti_Si–H_i(+1)."]}, "run_times": ["HSE06 relaxation and search for lower electronic states in our DFT code, 4 runs (169 atoms): 18 to 35 s each on one H100.", "HSE06 in our DFT code: both charges' relaxations, the points of both curves, and the searches for lower electronic states (169 atoms): 190 s on one H100.", "HSE06 relaxation of the perfect supercell, and band edges in the primitive cell, in our DFT code (168 atoms): 27 s on one H200.", "HSE06 electron–phonon couplings with the band edges in our DFT code (169 atoms): 119 s on one H100.", "DD-r²SCAN in our DFT code: both charges' relaxations, the points of both curves, and the searches for lower electronic states (169 atoms): 217 s on one H100.", "DD-r²SCAN relaxation of the perfect supercell, and band edges in the primitive cell, in our DFT code (168 atoms): 17 s on one H200.", "HISS in our DFT code: both charges' relaxations, the points of both curves, and the searches for lower electronic states (169 atoms): 232 s on one H100.", "HISS relaxation of the perfect supercell, and band edges in the primitive cell, in our DFT code (168 atoms): 37 s on one H200.", "r²SCAN in our DFT code: both charges' relaxations, the points of both curves, and the searches for lower electronic states (169 atoms): 469 s on 32 vCPUs (Intel Xeon 6975P-C).", "r²SCAN relaxation of the perfect supercell, and band edges in the primitive cell, in our DFT code (168 atoms): 12 s on 32 vCPUs (AMD EPYC)."]}